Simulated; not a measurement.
{"formula": "HfO2", "space_group": "Pbca", "property": "point defect", "of": {"defect": "interstitial Hf"}, "method": {"name": "r²SCAN supercell at one k-point, searched from several starting structures in PBEsol, corrected for its size, and set against HSE06's band edges, with the energies of the states that are stable or nearly so from a larger supercell of 192 atoms", "program": "VASP 6.6.1, with our DFT code for the band edges and the permittivity, and pydefect 0.10.1 for the correction", "known_error": "This sort of defect wasn't checked systematically, but donors' levels deeper than 0.1 eV were 0.4 eV from measured ones on average, and anion vacancies' 0.6 eV; formation energies were 0.5 eV off for Schottky and Frenkel pairs, nearly all in halides, and a like calculation of neutral oxygen vacancies was 0.8 eV off; those tests had no larger supercell."}, "notes": ["Charges from +5 to 0 were calculated, in a supercell of 96 atoms whose images lie 10.5 Å apart. There, at one mean-value k-point, away from Γ, VASP relaxed 23 defect structures with PBEsol, and then, with r²SCAN, the best at each charge that the defect held. A relaxation stops, often at its first step in the second functional, once it is predicted to gain under 4 meV more in the first or 8 meV in the second, and that gain is counted. One that runs out of steps may have up to 50 meV left. The size correction (after Kumagai and Oba) uses a static permittivity of 19 to 23 by axis.", "The remaining notes are on the crystal's structure and ground state.", "The measured crystal that matches it was made under high pressure, and may be only metastable at normal pressure.", "A real form can lie above another if it is made at high pressure or temperature. DFT can also misrank two forms, as r²SCAN puts rutile above anatase, and hcp Co above bcc.", "The gap in r²SCAN is typically 20 to 30% too narrow, by our tests."], "caution": "Some of these results are doubtful; see the notes after them.", "structure": {"cell": {"a": 5.063, "b": 10.012, "c": 5.23}, "sites": [["Hf", "8c", 0.2453, 0.1155, 0.0351], ["O", "8c", 0.0023, 0.0229, 0.7385], ["O", "8c", 0.1275, 0.7102, 0.3742]], "relaxed_in": "r²SCAN", "starting_structure": "a measured one from the Crystallography Open Database"}, "values": {"host_band_gap_eV": 5.97, "stable_charges": [5, 4, 3, 1, 0], "further_charges_may_be_stable": true, "transition_levels": [{"charges": "+5/+4", "above_valence_band_eV": 0.39, "below_conduction_band_eV": 5.58}, {"charges": "+4/+3", "above_valence_band_eV": 3.63, "below_conduction_band_eV": 2.33}, {"charges": "+3/+1", "above_valence_band_eV": 4.04, "below_conduction_band_eV": 1.93}, {"charges": "+1/0", "above_valence_band_eV": 4.38, "below_conduction_band_eV": 1.59}], "formation_energy_with_fermi_level_at_valence_band_top_eV": {"+5": -9.66, "+4": -9.27, "+3": -5.64, "+2": -1.52, "+1": 2.45, "0": 6.82}, "formation_energy_with_fermi_level_in_mid_gap_eV": 2.67, "growth_for_these_energies": {"favours_the_defect": "most", "chemical_potentials_from_elements_at_0_K_eV": {"Hf": -0.07}, "in_equilibrium_with": ["solid Hf₆O (structure by analogy)"]}, "opposite_growth": {"chemical_potentials_from_elements_at_0_K_eV": {"Hf": -9.16}, "in_equilibrium_with": ["O₂ gas at 1000 K and 1 bar"], "adds_to_formation_energy_eV": 9.09}, "unpaired_electrons": {"+5": 1, "+4": 0, "+3": 1, "+1": 1, "0": 0}, "capture_of_a_carrier": {"charge_before": 3, "captures": "hole", "zero_phonon_line_eV": 3.64, "relaxation_energy_eV": 0.72, "mean_phonon_energy_meV": 70, "huang_rhys_factor": null, "classical_barrier_to_nonradiative_capture_eV": 2.94, "emission_peak_if_radiative_eV": 2.91, "emission_width_at_300_K_eV": 0.57}}, "ground_state": {"method": "r²SCAN", "program": "our DFT code", "energy_above_hull_meV_per_atom": 15, "magnetic_order": "none"}, "notes_on_the_results": {"notes": ["Aligned by the mean electrostatic potential, HSE06's valence-band top lies 0.72 eV below r²SCAN's, and its conduction-band bottom 0.46 eV above r²SCAN's, whose gap is 4.79 eV with the supercell's settings. These values leave out spin–orbit coupling, which hardly changes the ground state's gap. Unless it is said below, a deep level stays put while those edges move, so its depth changes by that edge's shift.", "With r²SCAN, VASP also relaxed the states that are stable or nearly so in a larger supercell, of 192 atoms whose images lie 14.2 Å apart, and corrected them likewise. That changed their energies by +0.25 eV at +5, +0.09 eV at +4, +0.09 eV at +3, −0.03 eV at +2, −0.06 eV at +1 and −0.04 eV at 0. The results include those changes, while the structures, the relaxation that follows a capture and any other state's energy are the first cell's. Counting from the valence-band top, the first cell alone gave (+5/+4) at 0.54 eV; (+4/+3) at 3.63 eV; (+3/+1) at 4.12 eV; (+1/0) at 4.36 eV. A still larger cell might move (+5/+4) by up to as much again, either way.", "The level (+3/+1) takes more than one electron at once, but there the charge +2 lies 0.07 eV higher, so near that a negative U isn't shown.", "At a charge of +4, it has 6 O at 1.96 to 2.38 Å, and 2 Hf atoms have moved 0.7 Å away from it. At a charge of +3, with one unpaired electron and 67% of the atoms' spin on two Hf, it has 7 O at 2.00 to 2.34 Å, and 3 Hf atoms have moved 0.6 to 0.7 Å away from it. At a charge of +5, with one unpaired electron and 77% of the atoms' spin on two O, it has 6 O at 1.96 to 2.21 Å, and 2 O atoms have moved 0.6 to 0.8 Å off their sites. At a charge of +1, with one unpaired electron and 39% of the atoms' spin on one Hf, it has 7 O at 2.05 to 2.35 Å, and one O atom has moved 0.7 Å away from it. At a charge of 0, it has 7 O at 2.11 to 2.37 Å, and one O atom has moved 0.8 Å away from it.", "From its element at 0 K, whatever else that would form, it costs 0.07 eV less.", "At a charge of +3 the defect can capture a hole from the valence-band top, which frees 3.64 eV. The atoms then move, by 8.4 amu^½ Å in mass-weighted distance, and give 0.72 eV to phonons, so the emission peaks at 2.91 eV. Of that relaxation, 0.29 eV is the correction for the cell's size, mostly for the ions' polarisation beyond it. The motion and its forces are only those within the cell. By the forces that set off that motion, the phonons' mean energy is 70 meV, and so the Huang–Rhys factor is 10. That makes the band 0.53 eV wide at half its height in the cold, and 0.57 eV at 300 K. The two states' parabolas cross 2.9 eV up, which is the classical barrier to capture without light. Any error in HSE06's gap passes into these energies. Stiff modes rule the phonons' mean energy, and far softer ones the atoms' motion, so that Huang–Rhys factor can't be trusted. The hole is taken from its band's edge, though by this method it first traps itself in this crystal, by 0.63 eV, which would lower the zero-phonon line by as much. In our tests in GaN, this method's emission peaks were 0.15 to 0.9 eV too low.", "Where Hf has a partly filled d or f shell, its levels are less sure, since r²SCAN misplaces such a shell. No run was made at a negative charge, since the search stops where PBEsol shows no level of the defect's own for more electrons, so such a state isn't ruled out. At a charge of +5 the correction for the cell's size is 2.8 eV. It takes the charge as a point, and hasn't been tested here at so high a charge, so what rests on that state is less sure than usual.", "O₂ is taken as no richer than at 1000 K and 1 bar, and all else is at 0 K. With the Fermi level less than 2.32 eV above the valence-band top its energy is below zero, so it would form until it had pushed the Fermi level back.", "The size correction reaches 2.8 eV in the first supercell, so the energy at a charge of +5 and +4 is less sure. The level (+5/+4) lies inside r²SCAN's own valence band, and would leave the gap if it moved with that edge to HSE06's. By this method, the last hole at a charge of +5 is bound hardly more deeply, if at all, than one that traps itself in the perfect crystal, which gains 0.63 eV with its self-interaction avoided. So it may belong or pass to the host, and that charge may not be stable. Each charge's spin was chosen in PBEsol, at a k-point that splits degenerate levels, so a higher one may be the true one. Only its likeliest places were calculated, so a lower one may have been missed. Only the nearest neighbours are listed, so longer bonds may be left out. HSE06 often makes so wide a gap too narrow, by a few tenths of an eV or, in the widest, by over 2 eV, so levels may lie further from one edge or both than is given, and one just inside the true gap may be missed. The edges' error also passes into the formation energies of charged states, and of those with a shallow or localised carrier.", "The remaining notes are on the crystal's structure and ground state.", "The crystal lies 15 meV per atom above another structure of this formula, a measured one (COD 1528988) in space group P2_1/c."]}, "run_times": {"this_property": ["Our DFT code, r²SCAN single point (24 atoms, 48 k-points): 27 s on 4 vCPUs (AMD EPYC 7R43).", "Our DFT code, HSE06 single point with band energies (24 atoms, 18 k-points, bands at 8 k-points): 4.3 min on 16 vCPUs (Intel Xeon).", "Our DFT code, r²SCAN single point with band energies (24 atoms, 64 k-points, bands at 4 k-points): 20 s on 4 vCPUs (AMD EPYC).", "Our DFT code, r²SCAN DFPT Γ-point phonons, permittivity and Born charges with their ground state (24 atoms, 48 k-points, further k-points of its own for the field's response): 2.5 min on 4 vCPUs (AMD EPYC 9R05).", "pydefect, finite-size charge corrections, 30 runs: 2 to 3 s each on 4 vCPUs, summing to 82 s.", "Its runs, timed or not, include those on the perfect crystal, and any on an element, but not those behind its hull of competing phases."]}}